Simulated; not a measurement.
{"formula": "Ta14WFe", "space_group": "Cmmm", "property": "Bader charges", "method": {"name": "r²SCAN, with Bader's analysis of the density", "program": "our DFT code", "known_error": "In our tests on over 100 crystals, our DFT code's and VASP's mean charges of an element differed by 0.01 e in the median, and by about 0.3 e at most, in perchlorates, where our DFT code's match a calculation with all the electrons."}, "notes": ["Sites are numbered by element in the order of the structure's list, and are given only where an element's atoms differ by 0.05 e or more.", "A Bader charge is not an oxidation state: in a salt it's usually smaller, and in an alloy it also counts how the atoms share the space.", "Our own script averages the atoms' charges, and gives any maximum of the density on a bond between two like atoms of a non-metal or metalloid to those atoms.", "Electrons between the atoms, as in an electride, count as an atom's unless the density has a maximum there.", "The values leave out spin–orbit coupling.", "The remaining notes are on the crystal's structure and ground state.", "r²SCAN puts the magnetic metals Cr, Fe and Co too low in energy beside many of their compounds, so one that has been made can seem unstable, most of all where that element is among its competing phases.", "r²SCAN can give a metal moments that are too large, or that the real one lacks, and can choose the wrong order."], "values": {"mean_charges_e": {"Ta": 0.12, "W": -0.97, "Fe": -0.65}, "charges_of_unlike_sites_e": {"Ta1": 0.07, "Ta2": 0.04, "Ta3": -0.03, "Ta4": 0.36, "Ta5": 0.01, "Ta6": 0.2}, "mean_basin_volumes_Å3": {"Ta": 17.4, "W": 20.1, "Fe": 15.3}}, "structure": {"cell": {"a": 6.525, "b": 9.284, "c": 9.224}, "sites": [["Ta", "2a", 0, 0, 0], ["Ta", "2b", 0.5, 0, 0], ["Ta", "4e", 0.25, 0.25, 0], ["Ta", "4f", 0.25, 0.25, 0.5], ["Ta", "8n", 0, 0.2504, 0.2488], ["Ta", "8o", 0.249, 0, 0.2623], ["W", "2c", 0.5, 0, 0.5], ["Fe", "2d", 0, 0, 0.5]], "relaxed_in": "r²SCAN", "starting_structure": "a guess, made by putting other elements into a known structure and scaling its cell"}, "ground_state": {"method": "r²SCAN", "program": "our DFT code", "energy_above_hull_meV_per_atom": 43, "magnetic_order": "antiferromagnetic"}, "run_times": {"this_property": ["Our DFT code, r²SCAN single point with Bader charges (32 atoms, 384 k-points, spin-polarised): 9.0 min on 16 vCPUs (Intel Xeon)."]}}